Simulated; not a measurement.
{"formula": "Mg6PdAu5", "space_group": "Immm", "property": "relaxed structure and formation energy", "method": {"name": "r²SCAN", "program": "dft", "known_error": "On alloys and other crystals with few anions or none in our tests, it missed measured formation enthalpies by 0.05 eV per atom and volumes by 1.5% on average. Its competing phases and elements may have used any of our builds. Put on one zero, their energies agreed within 0.13 meV per atom in nine of ten, but about one magnetic run in fifty ended in another state."}, "notes": ["A learned potential took the relaxation's first steps, and DFT finished it. No distortion of lower symmetry was looked for, except any that an order of spins or orbitals brings, so the crystal may be unstable against one.", "The values with spin–orbit coupling rest on a further run, with no atom moved. All the others leave it out.", "The hull is built from a list of measured and predicted phases of these elements, in the same method. Most of those were relaxed by a learned potential and then loosely by DFT, which in a few left the potential's cell as it was.", "In our tests the cohesive energies of 22 transition metals missed by 0.4 eV per atom on average, and a compound carries its elements' errors in proportion.", "The states at the Fermi level are averaged over about 0.1 eV.", "A label such as Mg1 counts that element's sites, in the structure's order.", "The formation energy is relative to hcp Mg, fcc Pd (ferromagnetic in r²SCAN, unlike the real metal; the moments lower that metal by about 10 meV per Pd atom) and fcc Au.", "Our list of phases has no other structure of this formula, so none was compared."], "values": {"formation_energy_eV_per_atom": -0.631, "energy_above_hull_meV_per_atom": 0, "cohesive_energy_eV_per_atom": 3.25, "band_gap_eV": 0.0, "states_at_fermi_level_per_eV_per_atom": 0.28, "unenhanced_sommerfeld_coefficient_mJ_per_K2_per_mol_of_atoms": 0.66, "density_g_per_cm3": 9.97, "volume_Å3_per_atom": 17.17, "magnetic_order": "none", "formation_energy_with_spin_orbit_eV_per_atom": -0.636, "band_gap_with_spin_orbit_eV": 0.0, "states_at_fermi_level_with_spin_orbit_per_eV_per_atom": 0.29, "dimensions_of_bonding": 3, "is_polar": false, "nearest_neighbours_Å": {"Mg–Au": 2.78, "Mg–Pd": 2.79}, "neighbours": {"Mg1": "6 Au (2 at 2.78, 2 at 2.83 and 2 at 2.85 Å), 2 Pd at 2.80 Å and 6 Mg (4 at 3.22, 1 at 3.23 and 1 at 3.31 Å)", "Mg2": "1 Pd at 2.79 Å, 7 Au at 2.80 to 2.87 Å and 6 Mg at 3.22 to 3.29 Å", "Pd": "8 Mg (4 at 2.79 and 4 at 2.80 Å) and 6 Au (4 at 3.22 and 2 at 3.27 Å)", "Au1": "8 Mg (4 at 2.80 and 4 at 2.83 Å), 4 Au at 3.26 Å and 2 Pd at 3.27 Å", "Au2": "8 Mg (2 at 2.78, 4 at 2.81 and 2 at 2.87 Å), 2 Pd at 3.22 Å and 4 Au (2 at 3.24 and 2 at 3.27 Å)", "Au3": "8 Mg (2 at 2.81, 4 at 2.82 and 2 at 2.85 Å) and 6 Au (2 at 3.24, 2 at 3.26 and 2 at 3.27 Å)"}, "lowest_mixture_of_other_formulas": [{"formula": "Mg4PdAu3", "space_group": "R-3m", "share_of_atoms": 0.667, "formation_energy_eV_per_atom": -0.642, "structure_is_from": "Alexandria"}, {"formula": "MgAu", "space_group": "Pm-3m", "share_of_atoms": 0.333, "formation_energy_eV_per_atom": -0.61, "structure_is_from": "the Materials Project"}], "energy_above_that_mixture_meV_per_atom": 0}, "structure": {"cell": {"a": 4.578, "b": 6.545, "c": 13.749}, "sites": [["Mg", "4g", 0, 0.2471, 0], ["Mg", "8l", 0, 0.2515, 0.3352], ["Pd", "2b", 0, 0.5, 0.5], ["Au", "2c", 0.5, 0.5, 0], ["Au", "4i", 0, 0, 0.1646], ["Au", "4j", 0.5, 0, 0.331]], "relaxed_in": "r²SCAN", "before_relaxation": {"source": "a calculated one from the Alexandria database", "space_group": "Immm", "cell": {"a": 4.664, "b": 6.5, "c": 14.012}, "sites": [["Mg", "4g", 0, 0.2462, 0], ["Mg", "8l", 0, 0.2521, 0.3357], ["Pd", "2b", 0, 0.5, 0.5], ["Au", "2c", 0.5, 0.5, 0], ["Au", "4i", 0, 0, 0.1651], ["Au", "4j", 0.5, 0, 0.332]]}}, "notes_on_the_results": {"notes": ["The relaxed crystal is itself among the listed phases, one from Alexandria.", "No lower state came from starting with parallel spins."]}, "run_times": {"relaxation_and_ground_state": ["The learned potential PET-MAD, first guess at the structure, which DFT may not use (12 atoms): 11 s on 4 vCPUs (AMD EPYC).", "r²SCAN single point, 4 runs (12 atoms): from 10 s (48 k-points, spin-polarised) to 21 s (160 k-points, spin-polarised, light settings) on 4 vCPUs (AMD EPYC), summing to 57 s.", "r²SCAN single point (12 atoms, 480 k-points): 11 s on 16 vCPUs (AMD EPYC).", "r²SCAN relaxation (12 atoms, 192 k-points, 5 steps): 11 s on 16 vCPUs (AMD EPYC).", "r²SCAN single point with band energies (12 atoms, 240 k-points, bands at 194 k-points): 15 s on 16 vCPUs (AMD EPYC).", "r²SCAN single point with density of states (12 atoms, 135 k-points, 1,080-point k-mesh for the density of states): 11 s on 16 vCPUs (AMD EPYC).", "r²SCAN+SOC single point with density of states (12 atoms, 135 k-points, 1,080-point k-mesh for the density of states): 37 s on 16 vCPUs (AMD EPYC).", "Together these used 27 vCPU-minutes."]}}